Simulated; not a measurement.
{"formula": "Ag2GaAlTe4", "space_group": "I-4", "property": "dielectric response", "method": {"name": "r²SCAN perturbation theory for the field, and r²SCAN+rVV10 finite displacements for the vibrations, at 0 K", "program": "dft", "known_error": "In our tests against measurements, in r²SCAN, electronic permittivities over 5, in transition metals' compounds, were typically 16% too high (12 crystals), and static ones under 20 in those compounds were 13% off (10, mostly measured at room temperature)."}, "notes": ["In our tests on crystals that have gaps under 1.5 eV and no Pb or Bi, the electronic permittivity was up to 40% off.", "The indices and the reflectance, at normal incidence, hold well below the gap and above the vibrations, and the polarisability is by Clausius and Mossotti's relation. A single permittivity is a mean over directions, and the single index and the reflectance follow from the mean electronic permittivity. The principal indices are listed lowest first, and the birefringence is their spread.", "Tensors have x along a and y in the plane of a and b, and a Born tensor is that of the atom at its site's listed position, with a row for each direction of the field. An element's sites are numbered in the structure's order.", "The listed frequencies are harmonic, at Γ and transverse, with each degenerate set given once. Stability away from Γ wasn't calculated.", "The static permittivity is for a cell that keeps its shape, so it leaves out any part from a piezoelectric strain.", "The values leave out spin–orbit coupling.", "The remaining notes are on the crystal's structure and ground state.", "r²SCAN+rVV10 puts Cu's and Ag's filled d levels too high, so such a compound's gap is typically 0.6 to 1.1 eV too narrow, and can close.", "With spin–orbit coupling a gap in r²SCAN+rVV10 is usually too narrow, so it needn't be nearer the real one than the gap without."], "values": {"static_permittivity": 10.7, "electronic_permittivity": 8.68, "ionic_permittivity": 1.97, "refractive_index": 2.95, "principal_refractive_indices": [2.943, 2.949, 2.949], "birefringence": 0.005, "reflectance_below_the_gap": 0.243, "electronic_polarisability_Å3_per_formula_unit": 41.5, "static_permittivity_tensor": [[10.6, 0, 0], [0, 10.6, 0], [0, 0, 10.8]], "electronic_permittivity_tensor": [[8.69, 0, 0], [0, 8.69, 0], [0, 0, 8.66]], "born_charges_e": [{"site": "Ag1", "mean": 1.08, "tensor": [[1.14, -0.08, 0], [0.08, 1.14, 0], [0, 0, 0.95]]}, {"site": "Ag2", "mean": 1.06, "tensor": [[1.14, 0.11, 0], [-0.11, 1.14, 0], [0, 0, 0.91]]}, {"site": "Ga", "mean": 2.61, "tensor": [[2.54, -0.14, 0], [0.14, 2.54, 0], [0, 0, 2.75]]}, {"site": "Al", "mean": 2.44, "tensor": [[2.36, 0.42, 0], [-0.42, 2.36, 0], [0, 0, 2.59]]}, {"site": "Te", "mean": -1.8, "tensor": [[-1.6, -0.07, 0.05], [0.08, -1.99, -0.65], [0.13, -0.57, -1.8]]}], "infrared_active_frequencies_cm-1": [29, 53, 58, 70, 118, 130, 136, 138, 201, 201, 302, 305], "permittivity_that_each_adds": [0.03, 0.02, 0.0, 0.06, 0.21, 0.15, 0.08, 0.13, 0.44, 0.27, 0.2, 0.39], "other_optical_frequencies_cm-1": [124, 130, 146], "highest_polar_longitudinal_frequency_cm-1": 316}, "structure": {"cell": {"a": 6.338, "c": 12.03}, "sites": [["Ag", "2a", 0, 0, 0], ["Ag", "2c", 0, 0.5, 0.25], ["Ga", "2b", 0, 0, 0.5], ["Al", "2d", 0, 0.5, 0.75], ["Te", "8g", 0.2304, 0.25, 0.6254]], "relaxed_in": "r²SCAN+rVV10", "starting_structure": "a calculated one from the Open Quantum Materials Database"}, "ground_state": {"method": "r²SCAN+rVV10", "program": "dft", "energy_above_hull_meV_per_atom": 1, "magnetic_order": "none"}, "notes_on_the_results": {"notes": ["Of the 1.97 that the ions add to the mean permittivity, 0.44 comes from the vibration at 201 cm⁻¹ (kinetic energy 67% Ga and 33% Te), 0.39 from that at 305 cm⁻¹ (88% Al and 12% Te) and 0.27 from that at 201 cm⁻¹ (65% Ga and 35% Te). The lowest vibration that adds 0.1 or more is at 118 cm⁻¹ (56% Ag and 36% Te), and adds 0.21. The polar vibrations' mean frequency, weighted by what each adds and taken over inverse squares, is 164 cm⁻¹. That leaves out those under 70 cm⁻¹, which together add only 0.05.", "The lowest optical vibration's kinetic energy is 54% Ag and 43% Te, and the highest one's 88% Al and 12% Te."]}, "run_times": {"this_property": ["r²SCAN+rVV10 finite-difference Γ-point phonons with their ground state (8 atoms, 5×5×5 k-mesh): 7.6 min on 16 vCPUs (Intel Xeon).", "r²SCAN DFPT permittivity and Born charges with their ground state (8 atoms, 5×5×5 k-mesh, 6×6×6 k-mesh for the field's response in a reduced basis): 1.9 min on 16 vCPUs (AMD EPYC).", "Together these used 2.5 vCPU-hours."]}}